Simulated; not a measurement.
{"formula": "MnVO3", "space_group": "P-1", "property": "magnetic ordering temperature, exchange couplings and magnons", "method": {"name": "r²SCAN+U (U = 1.7 eV on Mn and 1 eV on V) fit to collinear orders' energies, with a classical Monte Carlo", "program": "The DFT code and UppASD 6.0.2", "known_error": "On oxides and fluorides with a U it was mostly too low, and came within a quarter of the measured ordering temperature for 7 of 9 in our first test but only 1 of 11 in a second, where it gave 0.1 to 2 times the measured one, and it was far too high for a ferromagnetic iodide."}, "notes": ["These values belong to the calculated collinear order, which may well not be the real one, and another order would have others.", "The couplings are from the energies of collinear orders, with the relaxed crystal held. 22 runs were made, in cells of up to 40 atoms. The k-meshes have 24 to 48 points.", "The model leaves out anisotropy, which can hold a collinear order against a small gain.", "The Curie–Weiss temperature is much rougher than an ordering temperature, and can have the wrong sign where couplings compete.", "A coupling's neighbours are the number of such pairs that an atom of its first site has, on average.", "With a U the couplings and magnons may still be too strong. Classical spins order too low, which can hide that in the temperature.", "The remaining notes are on the crystal's structure and ground state.", "In our tests on oxides, the gap in r²SCAN with a U missed measured ones by 0.5 eV on average, and was about as often too wide as too narrow.", "r²SCAN+U can choose the wrong magnetic order, or give one to a crystal that really has none.", "With a U, an order of the d orbitals can distort a crystal far more than it really does."], "caution": "Some of these results are doubtful; see the notes after them.", "structure": {"cell": {"a": 5.012, "b": 5.099, "c": 5.515, "alpha": 62.56, "beta": 64.61, "gamma": 61.57}, "sites": [["Mn", "2i", 0.1449, 0.1371, 0.08], ["V", "2i", 0.354, 0.3365, 0.4521], ["O", "2i", 0.0751, 0.4464, 0.2714], ["O", "2i", 0.2805, 0.9343, 0.7293], ["O", "2i", 0.4713, 0.7141, 0.2645]], "relaxed_in": "r²SCAN+U (U = 1.7 eV on Mn and 1 eV on V)", "starting_structure": "a calculated one from the Open Quantum Materials Database"}, "values": {"neel_temperature_K": null, "mean_field_temperature_K": null, "curie_weiss_temperature_K": -66, "model_keeps_the_order": false, "magnon_bandwidth_meV": null, "mean_spins_with_what_they_induce_μB": {"Mn": 5.0, "V": 1.0}, "chief_couplings": [{"pair": "V–V", "distance_Å": 2.9, "neighbours": 1, "spins": "opposed", "J_meV": -3.2}, {"pair": "V–V", "distance_Å": 3.04, "neighbours": 1, "spins": "opposed", "J_meV": 4.2}, {"pair": "Mn–Mn", "distance_Å": 3.0, "neighbours": 1, "spins": "opposed", "J_meV": -12.4}, {"pair": "Mn–Mn", "distance_Å": 3.02, "neighbours": 1, "spins": "parallel", "J_meV": -11.1}, {"pair": "Mn–Mn", "distance_Å": 3.09, "neighbours": 1, "spins": "parallel", "J_meV": -6.9}, {"pair": "Mn–V", "distance_Å": 3.34, "neighbours": 1, "spins": "parallel", "J_meV": 16.9}, {"pair": "Mn–V", "distance_Å": 3.47, "neighbours": 1, "spins": "opposed", "J_meV": -3.4}, {"pair": "Mn–V", "distance_Å": 3.58, "neighbours": 1, "spins": "opposed", "J_meV": 7.5}, {"pair": "Mn–V", "distance_Å": 3.64, "neighbours": 1, "spins": "parallel", "J_meV": 1.5}, {"pair": "Mn–V", "distance_Å": 3.82, "neighbours": 1, "spins": "opposed", "J_meV": -1.4}, {"pair": "Mn–V", "distance_Å": 3.84, "neighbours": 1, "spins": "parallel", "J_meV": 11.2}, {"pair": "Mn–V", "distance_Å": 3.87, "neighbours": 1, "spins": "opposed", "J_meV": -4.4}, {"pair": "Mn–V", "distance_Å": 3.9, "neighbours": 1, "spins": "parallel", "J_meV": 3.5}]}, "measured": ["Measured: Curie-Weiss temperature -430 K (ilmenite type (MnVO3 I), Curie-Weiss fit above 100 K, sample not entirely pure)."], "ground_state": {"method": "r²SCAN+U", "program": "dft", "energy_above_hull_meV_per_atom": 13, "magnetic_order": "antiferromagnetic"}, "notes_on_the_results": {"notes": ["They are fitted to E = −Σ J e·e over pairs of unit vectors, so a positive J favours parallel spins. There are 16 couplings, out to 3.9 Å, which take in those of longer bonds. Of the couplings, 3 are too small to tell from none, and taken as none. The fit misses the energies by 0.67 meV per spin, where those energies span 40 meV per spin. So large a misfit could hide weak couplings that matter, so the results are rough.", "All of one atom's couplings add up to: Mn +29.3, V +34.0 meV. In such a sum each counts as positive where it favours this order. In the model, parallel spins lie 7.5 meV per spin above this order, with the structure held.", "Cooled in UppASD, the model ends in another collinear order, 5.0 meV per spin below this order. That gain is 24.0% of the cooled state's energy. In that state the V–V pairs at 3.04 Å that are opposed in this order have a mean cosine of +1.00, and the Mn–V pairs at 3.58 Å that are opposed in this order have a mean cosine of +1.00.", "In a classical Monte Carlo (UppASD) the cooled state orders at 85 K, against 162 K in mean field. Since that state isn't the collinear order that was calculated, neither of its temperatures is given as a value.", "With the same couplings, quantum spins that all had one S would have mean-field and Curie–Weiss temperatures (S + 1)/S times as large as these classical ones. But the model's moments differ in size, and if the real spins do too, no such factor holds.", "The remaining notes are on the crystal's structure and ground state.", "The crystal's relaxation began in space group R-3 with 10 atoms in the primitive cell, and didn't keep that symmetry.", "The pattern of the opposed spins is in doubt, since the order that was lowest in rougher runs seems to lack a change of structure by which the ground state gained.", "Against the structure on which the magnetic orders were first compared, the lowest one's relaxation strains the crystal by up to 2.9% and shifts atoms by up to 0.08 Å."]}, "run_times": {"this_property": ["r²SCAN+U single point, 22 runs (spin-polarised): from 7 s (20 atoms, 48 k-points) to 23 s (40 atoms, 24 k-points) on 16 vCPUs (AMD EPYC), summing to 5.2 min.", "UppASD, classical Heisenberg Monte Carlo temperature scan with the model's ground state (8 spins and 42 couplings per cell, supercells of some thousands of spins): 26 s on 16 vCPUs (Intel Xeon).", "Together these used 90 vCPU-minutes."]}}